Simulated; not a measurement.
{"material": "amorphous SiO₂/largely crystalline HfO₂ with an oxide layer of 50% Nb and 50% Tm, at 10.9×10¹⁴ cations/cm²", "family": "thinner and thicker dipole layers between amorphous silica and largely crystalline hafnia", "design": {"dopant": "Nb", "codopant": "Tm", "share": 50, "cations": 12}, "added_cations_1e14_per_cm2": {"Nb": 5.44, "Tm": 5.44}, "method": "Learned potentials made this structure. NEP89 quenched the two films, and PET-MAD relaxed them, and then, with every mass set to 25 u, melted the middle of the stack at 5000 K, held it at 3200 K for 4.5 ps, cooled it to 1400 K in 9 ps and then to 100 K, and relaxed it. r²SCAN in our DFT code at 500 eV (PAW, Γ point, dipole correction) then relaxed it for up to 12 steps, towards 0.12 eV/Å. Atoms tagged 0 stayed where the potentials put them, and those tagged 2 moved as one body. The undoped stacks' and crystalline oxides' values were calculated beforehand in our DFT code, with the same PAW files. A threshold shift is the vacuum step of a blank, which is the same stack with a layer of HfO₂, less this stack's. The learned potential is poor for open 4f shells, so it melted Lu in place of Tm, and only the DFT relaxation tells the two apart. There Tm is trivalent, with its 4f electrons held in the core, so their levels are left out of the gap. The blank's layer has as many cations as this one. What HSE06 adds to the blank is taken from a blank with eight. No cell was tested for whether bonds still join the silica to the hafnia.", "check_against_measurements": "At this dose the method failed its check. With La, Al and Y, mean shifts from the blank were 0.37 V off, where predicting no shift gives 0.29, though the three came out in the measured order. From the stack with no layer, which wasn't the check's zero, they were 0.20 V off. The measured values were interpolated or scaled from other doses, and the other elements and quantities are unchecked at this one. No measured shift was compared for Nb. No measured shift was compared for Tm.", "limits": "There is no silicon channel, gate metal or fixed charge, and the layer was put at the interface by hand. The potentials have no explicit long-range electrostatics. PET-MAD's energies favour large dipoles more than r²SCAN's do, so it probably exaggerates differences between layers. The slab's free faces can set its gap. The melt's height is fixed by an assumed volume for each oxide, which the added thickness mostly repeats.", "note": "This is one small glass. Its step scatters from glass to glass by 0.6 to 1.2 V, depending on the layer, so only the mean of many is a prediction. A state's shares are as our DFT code divides it among the atoms, and another division would give other shares.", "caution": "Some of these results are doubtful; see the notes after them.", "zero_of_the_shifts": "The blank only adds HfO₂ to HfO₂, which should shift nothing, yet its vacuum step lies 0.41 ± 0.05 V from that of the stack with no layer, for an unknown cause. So the zero of these shifts is unsure by about that much, and those from the blank were mostly more negative than the measured ones. This layer's mean shift is negative from the blank and positive from the stack with no layer, so the calculation doesn't show which way it moves a threshold.", "threshold_shift_of_all_cells_V": {"mean": -0.107, "standard_error": 0.078, "cells": 128, "mean_from_the_stack_with_no_layer": 0.303}, "r2SCAN": {"vacuum_step_hafnia_less_silica_eV": -0.025, "slab_gap_eV": 2.882, "highest_filled_state_shares": {"Si": 0.0, "O": 0.95, "Hf": 0.05, "Nb": 0.0, "Tm": 0.0}, "lowest_empty_state_shares": {"Si": 0.0, "O": 0.3, "Hf": 0.02, "Nb": 0.67, "Tm": 0.01}, "threshold_shift_V": -0.714, "largest_force_left_eV_per_angstrom": 0.072, "dopants": {"Nb": {"effective_coordination_number": 5.12, "oxygen_bond_angstrom": 1.955, "share_of_its_oxygens_on_Si": 0.34, "share_of_its_oxygens_on_Hf": 0.47}, "Tm": {"effective_coordination_number": 5.69, "oxygen_bond_angstrom": 2.225, "share_of_its_oxygens_on_Si": 0.22, "share_of_its_oxygens_on_Hf": 0.63}}, "Si_O_Si_bridges": 39, "oxygens_on_one_Si": 18, "O_O_bonds": 0}, "structure_from_the_learned_potentials": {"cell_angstrom": [10.5, 10.5, 32.0], "elements": "Si O O Si Si Si Si O O Si Si O Si O O O O O O Si O O Si O O O O Si O Si O Si O O O O O O Si O O O Si O Si O Si Si O Si O Si Si O O Si O O O O O O O Si O Si O O O O O O O O O O Hf O O O O O O Hf Hf O Hf Hf Hf Hf O Hf O O Hf Hf Hf O O O O O O Hf Hf O O O O O O O Hf O O Hf O O O O O Hf O Hf O O O O O O O Hf O Hf O Hf Hf O O O Hf O Hf Hf O O O Nb Tm Tm O Nb Nb O Nb Tm O O O O O Nb O O O O Nb O Tm Tm Tm O O O O O O O O O", "tags": "111001111100101010001101100110101000101010111000011100101001101101110101111211211211111112111211211121221121112122111221211122121221121121112211111111111111111111111111111111111111", "positions_angstrom": [[2.93, 2.21, 15.398], [9.433, 2.232, 16.391], [3.273, 5.625, 12.983], [3.596, 3.694, 6.702], [5.059, 10.08, 8.522], [8.313, 0.563, 18.699], [3.373, 5.032, 14.485], [9.755, 9.587, 12.309], [1.683, 2.617, 16.455], [10.072, 9.488, 13.898], [6.963, 6.134, 8.289], [6.933, 4.547, 8.58], [10.399, 0.145, 11.246], [4.485, 0.013, 5.312], [3.663, 8.785, 12.353], [4.47, 0.942, 7.826], [1.644, 2.617, 12.352], [0.477, 1.61, 7.969], [4.698, 9.013, 7.374], [1.615, 8.083, 7.161], [2.234, 5.439, 15.526], [10.269, 5.895, 9.402], [4.222, 6.594, 6.655], [10.446, 4.339, 11.44], [7.952, 3.744, 10.895], [10.227, 4.294, 7.311], [6.672, 10.283, 8.688], [4.69, 8.463, 11.142], [4.108, 4.351, 10.819], [5.058, 1.201, 6.309], [7.102, 0.218, 14.632], [3.952, 9.093, 5.91], [9.962, 10.312, 9.76], [4.401, 7.62, 5.374], [2.312, 8.982, 5.952], [0.42, 6.954, 7.088], [9.929, 0.497, 14.497], [8.428, 6.353, 7.587], [4.271, 3.158, 9.751], [5.656, 6.439, 7.397], [6.615, 7.806, 15.674], [4.059, 3.789, 8.25], [2.594, 1.444, 11.697], [3.293, 1.961, 10.334], [7.22, 3.267, 9.536], [4.502, 2.638, 5.858], [7.608, 0.792, 7.79], [0.862, 3.185, 7.786], [8.03, 2.126, 8.661], [7.056, 6.996, 11.274], [10.278, 4.717, 16.431], [0.796, 4.962, 10.194], [9.959, 5.845, 7.828], [2.048, 3.235, 6.686], [8.602, 6.658, 11.67], [10.395, 0.1, 8.223], [6.899, 6.976, 9.656], [1.39, 3.783, 9.213], [3.802, 5.15, 6.054], [4.484, 9.551, 9.946], [1.125, 8.993, 14.049], [8.996, 0.065, 7.36], [8.619, 5.79, 14.257], [3.454, 5.699, 11.376], [0.916, 9.347, 7.962], [0.056, 2.919, 12.244], [5.775, 2.585, 9.864], [6.239, 8.377, 11.655], [6.688, 1.162, 6.474], [1.964, 5.864, 10.776], [2.917, 7.122, 7.57], [6.452, 5.755, 12.159], [0.78, 0.625, 22.311], [1.551, 8.279, 22.42], [9.287, 3.021, 21.629], [6.794, 0.366, 26.688], [7.078, 3.383, 20.824], [5.164, 9.808, 20.737], [8.724, 6.143, 25.048], [4.089, 1.821, 16.455], [3.907, 5.094, 21.762], [9.988, 4.102, 24.307], [5.116, 3.05, 19.98], [2.727, 1.699, 18.204], [1.56, 4.98, 17.449], [2.33, 1.642, 20.173], [4.257, 1.292, 20.932], [0.101, 4.315, 20.54], [0.095, 2.486, 23.202], [5.322, 5.943, 25.558], [9.234, 7.67, 22.984], [5.671, 2.489, 23.719], [3.387, 6.248, 17.984], [3.634, 9.534, 25.516], [6.983, 10.087, 21.838], [10.388, 6.052, 23.729], [7.66, 7.721, 24.342], [1.313, 3.707, 22.041], [8.336, 4.511, 19.523], [7.996, 5.688, 17.072], [6.706, 4.944, 26.532], [0.832, 6.923, 17.384], [0.426, 7.644, 24.812], [5.554, 9.985, 25.498], [5.561, 6.44, 22.059], [5.716, 4.933, 18.011], [7.468, 2.809, 24.598], [7.216, 7.261, 20.801], [8.746, 10.321, 17.24], [6.45, 8.454, 22.821], [2.046, 2.606, 24.433], [3.179, 3.667, 18.284], [2.798, 0.678, 24.261], [6.12, 8.014, 25.668], [2.539, 9.552, 20.235], [9.227, 7.749, 20.858], [6.366, 6.147, 23.848], [6.439, 0.398, 23.881], [4.68, 4.23, 24.535], [7.563, 2.05, 18.589], [3.568, 6.674, 26.06], [2.956, 4.186, 23.347], [3.975, 7.544, 23.287], [0.748, 0.118, 20.366], [8.603, 9.4, 24.959], [9.947, 0.934, 24.403], [7.058, 3.788, 13.622], [8.959, 2.53, 26.638], [4.015, 7.331, 20.572], [1.895, 5.769, 24.026], [4.514, 1.42, 25.084], [8.897, 3.801, 17.565], [3.812, 8.942, 15.107], [8.236, 1.059, 25.519], [3.633, 10.399, 22.586], [10.264, 9.464, 23.674], [8.36, 4.186, 25.733], [6.455, 4.06, 22.468], [8.96, 9.753, 21.803], [3.952, 2.431, 22.56], [2.518, 7.802, 24.816], [1.513, 9.733, 24.564], [0.345, 0.962, 16.257], [4.01, 5.038, 19.6], [9.859, 1.638, 11.546], [4.735, 5.654, 15.131], [2.137, 0.844, 14.93], [5.285, 9.472, 18.773], [6.794, 5.212, 15.25], [2.007, 7.701, 18.972], [0.214, 3.618, 18.638], [2.903, 9.716, 13.785], [8.242, 4.886, 12.526], [3.402, 3.38, 14.419], [7.155, 6.235, 18.945], [4.508, 7.352, 16.506], [0.219, 8.704, 19.932], [1.533, 0.192, 11.434], [9.165, 8.622, 14.954], [6.119, 10.121, 17.165], [1.286, 0.322, 17.913], [3.237, 8.636, 21.799], [8.836, 7.096, 18.942], [3.579, 0.846, 12.833], [9.612, 3.303, 13.477], [5.996, 7.688, 18.326], [7.41, 9.478, 15.886], [7.331, 10.09, 19.579], [8.13, 2.187, 14.602], [9.649, 6.664, 16.055], [5.642, 2.782, 17.726], [3.732, 8.886, 17.974], [9.668, 0.906, 19.48], [6.008, 5.338, 20.34], [4.255, 6.956, 10.749], [6.364, 1.557, 21.65], [1.749, 5.472, 19.677], [7.159, 3.301, 16.238], [10.089, 5.979, 21.524], [4.507, 0.896, 18.823]]}, "structure_after_r2SCAN": {"cell_angstrom": [10.5, 10.5, 32.0], "elements": "Si O O Si Si Si Si O O Si Si O Si O O O O O O Si O O Si O O O O Si O Si O Si O O O O O O Si O O O Si O Si O Si Si O Si O Si Si O O Si O O O O O O O Si O Si O O O O O O O O O O Hf O O O O O O Hf Hf O Hf Hf Hf Hf O Hf O O Hf Hf Hf O O O O O O Hf Hf O O O O O O O Hf O O Hf O O O O O Hf O Hf O O O O O O O Hf O Hf O Hf Hf O O O Hf O Hf Hf O O O Nb Tm Tm O Nb Nb O Nb Tm O O O O O Nb O O O O Nb O Tm Tm Tm O O O O O O O O O", "tags": "111001111100101010001101100110101000101010111000011100101001101101110101111211211211111112111211211121221121112122111221211122121221121121112211111111111111111111111111111111111111", "positions_angstrom": [[3.105, 2.484, 15.321], [9.622, 2.541, 16.348], [3.323, 5.828, 12.894], [3.596, 3.694, 6.702], [5.059, 10.08, 8.522], [8.467, 0.932, 18.628], [3.525, 5.296, 14.403], [9.861, 9.75, 12.33], [1.863, 2.91, 16.375], [10.218, 9.754, 13.907], [6.963, 6.134, 8.289], [6.933, 4.547, 8.58], [10.497, 0.27, 11.234], [4.485, 0.013, 5.312], [3.769, 8.882, 12.393], [4.47, 0.942, 7.826], [1.758, 2.726, 12.358], [0.477, 1.61, 7.969], [4.698, 9.013, 7.374], [1.615, 8.083, 7.161], [2.403, 5.713, 15.457], [10.298, 5.923, 9.386], [4.222, 6.594, 6.655], [10.567, 4.468, 11.443], [8.063, 3.84, 10.853], [10.227, 4.294, 7.311], [6.672, 10.283, 8.688], [4.756, 8.566, 11.151], [4.212, 4.458, 10.792], [5.058, 1.201, 6.309], [7.26, 0.45, 14.572], [3.952, 9.093, 5.91], [10.014, 10.365, 9.778], [4.401, 7.62, 5.374], [2.312, 8.982, 5.952], [0.42, 6.954, 7.088], [10.109, 0.78, 14.449], [8.428, 6.353, 7.587], [4.344, 3.23, 9.754], [5.656, 6.439, 7.397], [6.788, 8.053, 15.61], [4.059, 3.789, 8.25], [2.685, 1.552, 11.675], [3.337, 2.059, 10.3], [7.277, 3.295, 9.552], [4.502, 2.638, 5.858], [7.608, 0.792, 7.79], [0.862, 3.185, 7.786], [8.03, 2.126, 8.661], [7.138, 7.132, 11.215], [10.491, 5.009, 16.34], [0.872, 5.024, 10.144], [9.959, 5.845, 7.828], [2.048, 3.235, 6.686], [8.697, 6.8, 11.535], [10.395, 0.1, 8.223], [6.895, 7.027, 9.616], [1.39, 3.783, 9.213], [3.802, 5.15, 6.054], [4.477, 9.634, 9.957], [1.259, 9.226, 14.095], [8.996, 0.065, 7.36], [8.827, 6.014, 14.127], [3.532, 5.815, 11.296], [0.916, 9.347, 7.962], [0.176, 3.043, 12.234], [5.831, 2.629, 9.912], [6.327, 8.512, 11.594], [6.688, 1.162, 6.474], [2.067, 5.942, 10.63], [2.917, 7.122, 7.57], [6.584, 5.921, 12.17], [0.954, 1.09, 22.207], [1.754, 8.736, 22.319], [9.461, 3.472, 21.543], [6.971, 0.837, 26.586], [7.276, 3.824, 20.745], [5.335, 10.258, 20.697], [8.901, 6.614, 24.946], [4.282, 2.151, 16.376], [4.092, 5.545, 21.661], [10.165, 4.573, 24.205], [5.298, 3.478, 19.877], [2.909, 2.042, 18.128], [1.756, 5.309, 17.382], [2.522, 2.039, 20.09], [4.452, 1.751, 20.855], [0.296, 4.755, 20.458], [0.272, 2.946, 23.116], [5.499, 6.414, 25.456], [9.42, 8.133, 22.89], [5.839, 2.986, 23.637], [3.548, 6.598, 17.923], [3.812, 10.005, 25.414], [7.176, 10.559, 21.763], [10.564, 6.525, 23.637], [7.838, 8.192, 24.24], [1.506, 4.148, 21.942], [8.522, 4.909, 19.41], [8.232, 6.036, 16.977], [6.884, 5.415, 26.43], [1.021, 7.243, 17.305], [0.604, 8.115, 24.71], [5.731, 10.456, 25.396], [5.769, 6.857, 21.938], [5.904, 5.369, 17.836], [7.645, 3.28, 24.496], [7.428, 7.594, 20.721], [8.875, 10.651, 17.186], [6.651, 8.906, 22.692], [2.223, 3.077, 24.331], [3.378, 4.018, 18.193], [2.976, 1.149, 24.158], [6.297, 8.484, 25.566], [2.727, 9.947, 20.124], [9.394, 8.18, 20.767], [6.544, 6.62, 23.75], [6.617, 0.869, 23.778], [4.857, 4.701, 24.432], [7.714, 2.41, 18.515], [3.745, 7.145, 25.958], [3.122, 4.656, 23.256], [4.169, 8.004, 23.191], [0.925, 0.521, 20.274], [8.78, 9.871, 24.857], [10.124, 1.405, 24.301], [7.212, 4.019, 13.596], [9.136, 3.001, 26.535], [4.292, 7.813, 20.473], [2.072, 6.24, 23.923], [4.692, 1.891, 24.982], [9.1, 4.144, 17.485], [4.005, 9.22, 15.104], [8.414, 1.53, 25.416], [3.791, 10.88, 22.48], [10.444, 9.932, 23.582], [8.538, 4.656, 25.631], [6.647, 4.552, 22.363], [9.147, 10.203, 21.699], [4.131, 2.906, 22.468], [2.695, 8.273, 24.714], [1.69, 10.204, 24.462], [0.52, 1.268, 16.21], [4.194, 5.406, 19.518], [9.99, 1.782, 11.494], [4.886, 5.947, 15.009], [2.328, 1.097, 14.886], [5.412, 9.83, 18.743], [6.967, 5.54, 15.166], [2.173, 8.074, 18.897], [0.414, 4.0, 18.578], [3.046, 9.914, 13.784], [8.386, 5.058, 12.463], [3.566, 3.644, 14.324], [7.363, 6.622, 18.828], [4.734, 7.621, 16.483], [0.406, 9.105, 19.85], [1.63, 0.299, 11.422], [9.299, 8.915, 14.956], [6.255, 10.43, 17.112], [1.459, 0.667, 17.875], [3.454, 9.093, 21.706], [9.019, 7.531, 18.834], [3.725, 0.979, 12.769], [9.744, 3.457, 13.459], [6.196, 8.073, 18.268], [7.538, 9.75, 15.866], [7.49, 10.462, 19.526], [8.25, 2.423, 14.604], [9.893, 6.953, 15.923], [5.799, 3.18, 17.643], [3.901, 9.225, 17.893], [9.835, 1.295, 19.381], [6.178, 5.736, 20.198], [4.336, 7.076, 10.705], [6.549, 2.028, 21.564], [1.946, 5.862, 19.622], [7.349, 3.644, 16.188], [10.267, 6.424, 21.423], [4.699, 1.278, 18.754]]}, "notes_on_the_results": {"known_limit": "Where our DFT code holds a lanthanide's 4f shell in the core, it uses pslibrary's PAW files with an added f projector. That projector was set by agreement with VASP, so a repeat in VASP isn't wholly independent. "}, "run_times": ["melt and quench of 2 cells with the learned potential PET-MAD, 64 runs (180 atoms): 2,581 to 5,042 s each on 4 vCPUs (AMD EPYC, Intel Xeon).", "r²SCAN relaxation in our DFT code, 128 runs (180 atoms): 157 to 736 s each on 16 vCPUs (AMD EPYC, Intel Xeon).", "HSE06 single point in our DFT code, 4 runs (180 atoms): 952 to 1,019 s each on 16 vCPUs (AMD EPYC)."]}